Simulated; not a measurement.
{"formula": "Sr2Pt3ZnAl4", "space_group": "P-4m2", "property": "optical response and colour of a metal", "method": {"name": "r²SCAN", "program": "dft", "known_error": "In our tests on 21 metals, its reflectance near 633 nm missed the measured one by 4 percentage points in the median, but by 19 to 28 in copper, TiN and AuAl₂, and in an earlier test by 38 in VN."}, "notes": ["The spectrum is that of independent particles, without local fields or spin–orbit coupling. The free electrons' damping isn't calculated, but taken as 0.1 eV. The transitions between bands are smeared by 0.1 eV, and their lifetimes, which would smooth peaks and dips, are left out.", "A reflectance is a flat surface's at normal incidence, and the colour is that of its mirror reflection in daylight. They and ε are means over polarisations. The film is free-standing and has that mean ε, and the sunlight is AM1.5G. The sphere is far smaller than the wavelength, and a value for a range is a mean over photon energy.", "The lowest plasmon is taken as the first energy at which ε₁ rises through zero with an ε₂ under 2, or under 5 if that zero is sharp. The strongest peak of energy loss can lie far higher. Over 8 eV ε₁ often grazes zero, so the plasmon can be many eV wide, and another zero could have counted. Its energy hasn't been tested against measurement."], "values": {"unscreened_plasma_energy_of_free_electrons_eV": 4.68, "least_unscreened_plasma_energy_over_polarisations_eV": 3.24, "polarisation_of_plasmon_and_onset": "across c", "lowest_plasmon_eV": 13.48, "interband_onset_eV": null, "reflectance_percent": {"450 nm": 64, "550 nm": 68, "633 nm": 68, "650 nm": 68}, "permittivity_at_633_nm": {"ε1": -11, "ε2": 15}, "interband_ε2": {"0.5 eV": 90, "0.75 eV": 58, "1 eV": 34, "1.25 eV": 31, "1.5 eV": 20, "2 eV": 14, "3 eV": 4.4, "5 eV": 6.0}, "plasmonic_quality_−ε1/ε2_at_633_nm": 0.78, "colour_CIELAB": {"L*": 85, "a*": -2, "b*": 3, "C*": 4}, "sunlight_absorbed_by_an_opaque_piece_percent": 30, "daylight_through_a_10_nm_film_percent": 31, "width_of_hyperbolic_range_eV": 0.0, "absorption_of_a_small_sphere_in_water_um2_per_um3": {"400 to 700 nm": 29, "700 to 1350 nm": 4.3}, "mean_interband_ε2_from_800_to_2500_nm": 43}, "structure": {"cell": {"a": 4.374, "c": 10.4}, "sites": [["Sr", "2g", 0, 0.5, 0.2465], ["Pt", "1a", 0, 0, 0], ["Pt", "2g", 0, 0.5, 0.6272], ["Zn", "1b", 0.5, 0.5, 0], ["Al", "1c", 0.5, 0.5, 0.5], ["Al", "1d", 0, 0, 0.5], ["Al", "2g", 0, 0.5, 0.8732]], "relaxed_in": "r²SCAN", "starting_structure": "a calculated one from the Alexandria database"}, "ground_state": {"method": "r²SCAN", "program": "dft", "energy_above_hull_meV_per_atom": 37, "magnetic_order": "none"}, "notes_on_the_results": {"notes": ["The free electrons' plasma energy is 4.68 eV (5.3 across c and 3.2 along c). The plasmon is given for light polarised across c, where the crystal conducts best. That polarisation's ε₁ first rises through zero at 4.71 eV, but with an ε₂ of 5.1 that is too damped to count as a plasmon. The lowest zero that is sharp, or has little loss, is the plasmon at 13.48 eV.", "Up to 8 eV, the mean ε₂ of the transitions between bands has local peaks of 6.2 at 3.5 eV and 6.0 at 4.9 eV. For light polarised across c, the ε₂ of the transitions between bands is already over 1 at 0.3 eV, the lowest energy that is looked at, so no onset is given. A clear window, in which it stays under 1 just above the plasmon, is looked for only where the plasmon lies under 5 eV.", "Between 0.5 and 5 eV, a small sphere of it in water absorbs with its most prominent peak at 3.08 eV, where its cross-section for each volume is 72 μm² per μm³ and ε is −1.8 + 3.7i for the polarisation that absorbs most. The sphere's plasmon needs ε₁ near −3.5 and a small ε₂.", "From 3.86 eV to 4.71 eV, ε₁ is negative for one polarisation and positive for another, and that is the widest of several such stretches. But to count as hyperbolic it has to be larger in size than ε₂ in both, and no such range is 0.05 eV wide. Within that stretch it comes nearest at 4.16 eV, where ε is −1.0 + 4.7i across c and 1.1 + 5.4i along c."]}, "run_times": {"this_property": ["r²SCAN single point with independent-particle optics (10 atoms, 294 k-points, 147-point k-mesh for the optics, 137 bands, k·p interpolation between the k-points): 51 s on 4 vCPUs (AMD EPYC)."]}}